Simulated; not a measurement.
{"formula": "Ti3Nb4V2", "space_group": "P-1", "property": "altermagnetism and spin splitting", "method": {"name": "r²SCAN", "program": "dft", "known_error": "Its classing of a given order agreed with a second analysis for all 137 antiferromagnets in our tests, so it is as sure as the calculated order and structure."}, "notes": ["In the calculated order, spins are opposed in all of the V1–V2 pairs at 2.75 Å and in all of the V1–V1 pairs at 2.77 Å. An element's sites are numbered as they come in the structure. The real crystal's pattern can be another.", "The remaining notes are on the crystal's structure and ground state.", "r²SCAN can give a metal moments that are too large, or that the real one lacks, and can choose the wrong order."], "structure": {"cell": {"a": 6.46, "b": 7.017, "c": 7.818, "alpha": 69.55, "beta": 67.38, "gamma": 77.71}, "sites": [["Ti", "2i", 0.0293, 0.238, 0.3142], ["Ti", "2i", 0.1277, 0.1269, 0.6595], ["Ti", "2i", 0.2445, 0.0035, 0.0014], ["Nb", "2i", 0.3042, 0.4424, 0.6708], ["Nb", "2i", 0.3574, 0.8875, 0.3394], ["Nb", "2i", 0.4228, 0.3408, 0.9932], ["Nb", "2i", 0.4668, 0.7791, 0.6744], ["V", "2i", 0.0788, 0.6617, 0.0126], ["V", "2i", 0.194, 0.5544, 0.34]], "relaxed_in": "r²SCAN", "starting_structure": "a calculated one from the Alexandria database"}, "values": {"is_altermagnet": false, "largest_spin_moment_within_a_sphere_μB": 1.73}, "ground_state": {"method": "r²SCAN", "program": "dft", "energy_above_hull_meV_per_atom": 68, "magnetic_order": "antiferromagnetic"}, "notes_on_the_results": {"notes": ["It isn't an altermagnet, since a translation takes one spin's atoms to the other's, which makes the two spins' bands the same at every k-point. None of the orders that were searched is one."]}}